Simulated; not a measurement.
{"formula": "Ba2SrAs4", "space_group": "Fdd2", "property": "point defect", "of": {"defect": "P on As's site", "site": ["As", "16b", 0.0819, 0, 0.0145]}, "method": {"name": "r²SCAN+rVV10 supercell at one k-point, searched from several starting structures in PBEsol, corrected for its size, and set against HSE06's band edges", "program": "VASP 6.6.1, with our DFT code for the band edges and the permittivity, and pydefect 0.10.1 for the correction"}, "notes": ["Charges from +2 to −2 were calculated, in a supercell of 56 atoms whose images lie 12.2 Å apart. There, at one mean-value k-point, away from Γ, VASP relaxed 18 defect structures with PBEsol, and then, with r²SCAN+rVV10, the best at each charge that the defect held. A relaxation stops, often at its first step in the second functional, once it is predicted to gain under 4 meV more in the first or 8 meV in the second, and that gain is counted. One that runs out of steps may have up to 50 meV left. The size correction (after Kumagai and Oba) uses a static permittivity of 13.5 to 18.7 by axis. Of two sites it is on the one that is lowest at a charge of 0, by 0.08 eV in PBEsol. Its other charges were started only there, and on another site its levels may differ.", "An electron that might trap itself beside it wasn't sought. Only the nearest neighbours are listed, so longer bonds may be left out."], "caution": "Some of these results are doubtful; see the notes after them.", "values": {"host_band_gap_eV": 1.18, "stable_charges": [0], "transition_levels": [], "formation_energy_with_fermi_level_at_valence_band_top_eV": {"0": 0.11}, "formation_energy_with_fermi_level_in_mid_gap_eV": 0.11, "growth_for_these_energies": {"favours_the_defect": "most", "chemical_potentials_from_elements_at_0_K_eV": {"P": -0.35, "As": -0.35}, "in_equilibrium_with": ["the phases into which the crystal would decompose, in its place", "solid Sr₃As₄ from the Materials Project", "solid Sr₃P₄ from the Materials Project"]}}, "structure": {"cell": {"a": 15.409, "b": 18.753, "c": 6.078}, "sites": [["Ba", "16b", -0.0008, 0.168, 0], ["Sr", "8a", 0, 0, 0.5172], ["As", "16b", 0.0819, 0, 0.0145], ["As", "16b", 0.0943, 0.3287, 0.9967]], "relaxed_in": "r²SCAN+rVV10", "starting_structure": "a calculated one, made by putting other elements into a structure from the Materials Project or the Crystallography Open Database and relaxing it with the learned potential PET-OMat"}, "ground_state": {"method": "r²SCAN+rVV10", "program": "our DFT code", "energy_above_hull_meV_per_atom": 7, "magnetic_order": "none"}, "notes_on_the_results": {"notes": ["Aligned by the mean electrostatic potential, HSE06's valence-band top lies 0.22 eV below r²SCAN+rVV10's, and its conduction-band bottom 0.19 eV above r²SCAN+rVV10's, whose gap is 0.77 eV with the supercell's settings. Unless it is said below, a deep level stays put while those edges move, so its depth changes by that edge's shift.", "The defect is neutral at every Fermi level, with no level in the gap.", "At a charge of 0, it has 2 As at 2.37 to 2.41 Å, where As had 2 As at 2.47 to 2.52 Å.", "These energies put the crystal 7 meV per atom above its competing phases of other formulas, which is within the functional's error, so it is taken as level with them, which narrows the chemical potentials' range or fixes them.", "With the Fermi level at the valence-band top, the formation energy is 1.17 eV at a charge of +2 and 1.29 eV at +1. By these runs those charges are never stable, and in a larger cell the defect may not keep them.", "The remaining notes are on the crystal's structure and ground state.", "At its size, the gap in r²SCAN+rVV10 is typically 20 to 40% too narrow, by our tests, and can be under half the real one."], "on_the_method": {"known_error": "This sort of defect wasn't checked systematically, but donors' levels deeper than 0.1 eV were 0.4 eV from measured ones on average, and anion vacancies' 0.6 eV; formation energies were 0.5 eV off for Schottky and Frenkel pairs, nearly all in halides, and a like calculation of neutral oxygen vacancies was 0.8 eV off."}}, "run_times": {"this_property": ["Our DFT code, r²SCAN single point, 2 runs (14 atoms): 17 s (24 k-points) and 42 s (96 k-points) on 4 vCPUs (AMD EPYC).", "Our DFT code, r²SCAN single point with band energies (14 atoms, 48 k-points, bands at 88 k-points): 30 s on 16 vCPUs (AMD EPYC).", "Our DFT code, r²SCAN single point with band energies (14 atoms, 48 k-points, bands at 4 k-points): 28 s on 4 vCPUs (AMD EPYC).", "Our DFT code, HSE06 single point with band energies (14 atoms, 45 k-points, bands at 2 k-points): 4.7 min on 16 vCPUs (AMD EPYC).", "Our DFT code, r²SCAN single point with band energies (14 atoms, 75 k-points, bands at 4 k-points): 45 s on 4 vCPUs (Intel Xeon).", "Our DFT code, r²SCAN DFPT Γ-point phonons, permittivity and Born charges with their ground state (14 atoms, 48 k-points, further k-points of its own for the field's response): 2.4 min on 16 vCPUs (AMD EPYC).", "pydefect, finite-size charge corrections, 18 runs: 1 to 3 s each on 4 vCPUs, summing to 42 s.", "Its runs, timed or not, include those on the perfect crystal, and any on an element, but not those behind its hull of competing phases."]}}